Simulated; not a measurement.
{"formula": "Y2RhSi3", "space_group": "P6_3/mmc", "property": "electric field gradients and quadrupole couplings", "method": {"name": "r²SCAN", "program": "dft", "known_error": "In our tests on 74 crystals, 83 quadrupole couplings of various elements lay typically 10% from the measured ones, and within 25% four times in five, though small ones can be far off."}, "notes": ["The gradients are for atoms at rest. Vzz is the tensor's principal value of largest size. A site's number counts its element's sites in the structure's order."], "caution": "Some of these results are doubtful; see the notes after them.", "structure": {"cell": {"a": 8.139, "c": 7.965}, "sites": [["Y", "2b", 0, 0, 0.25], ["Y", "6h", 0.4927, 0.9854, 0.25], ["Rh", "4f", "1/3", "2/3", 0.5282], ["Si", "12k", 0.1672, 0.3344, 0.5001]], "relaxed_in": "r²SCAN", "starting_structure": "a calculated one from the Materials Project"}, "values": {"sites": {"Y1": {"Vzz_1e21_V_per_m2": 1.04, "asymmetry": 0.0}, "Y2": {"Vzz_1e21_V_per_m2": 5.65, "asymmetry": 0.31}, "Rh": {"Vzz_1e21_V_per_m2": 10.7, "asymmetry": 0.0, "Vzz_axis": "along c"}, "Si": {"Vzz_1e21_V_per_m2": -2.01, "asymmetry": 0.39}}}, "ground_state": {"method": "r²SCAN", "program": "dft", "energy_above_hull_meV_per_atom": 0, "magnetic_order": "none"}, "notes_on_the_results": {"notes": ["By Löwdin's projections, Rh's d orbitals hold 8.48 electrons, and dxy + dx²−y² − (dxz + dyz)/2 − dz² is −0.11, with z along the axis of Vzz. These counts move charge from anions to cations, so they compare only between sites with like neighbours, and to about 0.03 electron. A positive imbalance makes Vzz more positive, but uneven p orbitals, which aren't counted, often outweigh it.", "At Y1, Y2 and Si, a coarser mesh of k-points may change the gradient by up to a quarter, or by 0.04 × 10²¹ V/m² where it is small."]}, "run_times": {"this_property": ["r²SCAN single point with electric field gradients, 2 runs (24 atoms): 10 s (252 k-points) and 16 s (8×8×8 k-mesh) on 16 vCPUs (AMD EPYC).", "r²SCAN single point (24 atoms, 252 k-points): 16 s on 16 vCPUs (AMD EPYC).", "Together these used 11 vCPU-minutes."]}}